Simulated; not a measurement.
{"subject": "A step of wet etching: the Zn–Se bond of Zn(OH)(H₂O)₂–SeH, attacked in water by HBr, with 3 further water molecules", "context": "The cluster is a free molecule that stands for one site of ZnSe, with no lattice to hold it. A metal starts with at most four neighbours here, fewer than it has in many solids, and so may react far more easily than its film. Its levels include its uptake of water, which is taken to be fast, so they aren't like for like with a nonmetal's. It can take up only the case's own few waters, which it shares with any second metal, so it may still have too few. The etchant is met in hydrobromic acid. Clusters and etchants are crossed systematically, so this needn't be a workable etch, and one step's rate isn't a film's etch rate.", "cluster_smiles": "[OH][Zn:1](<-[OH2])(<-[OH2])[SeH:2]", "etchant_smiles": "[BrH:3]", "numbered_atoms": "1 is the centre, 2 leaves it, and 3 or an atom like it attacks. Protons on N, O, S and halogens are free to move, so the names are of the starting forms.", "total_charge": 0, "method": {"search": "A learned potential (OrbMol-v2), with a correction for the solvent that we fitted to DFT, searched at random for the complexes, intermediates and saddles, with protons passing directly or by way of the other molecules. It kept only paths on which the named etchant breaks the named bond, though a water may bind the centre too, and which leave the cluster's other bonds whole. So an attack by another of the molecules, on another bond or on a capping group may be faster. Most of that search ran on a quicker network that we taught to copy the potential, which then refined the lowest. A second search tried more of the waters on each metal, and other ways of sharing them and their protons, at the minima and saddles of the likelier paths, and a third did so again at those that then seemed to decide the barrier. DFT converged those that seemed clearly lower, and ωB97M-V chose among them. B3LYP-D4 binds each of a metal's ligands about 10 kJ/mol more weakly than ωB97M-V. That, and its liking for H₃O⁺, were then allowed for in choosing those forms, the paths and the side wells. All structures are closed shells, so no path by way of radicals, or of the solid's own electrons and holes, was searched.", "structures_and_vibrations": "B3LYP-D4 in PySCF, in a C-PCM continuum of water with SMD's radii (but at least 2 Å for metals), then converged the lowest candidates, followed each saddle downhill to both its ends by relaxations in short steps, and gave the vibrations, by differences of its forces. Its basis is def2-SVP on H to F, and def2-TZVP on heavier atoms without the main groups' f functions, with diffuse functions on N, chalcogens and halogens. Every structure, vibration and energy here is from DFT or beyond. ", "energies": "Final energies are single points by PySCF, in the def2-TZVPD basis with density fitting, in SMD's continuum of water at 25 °C, with SMD18's radii for Br and I and at least 2 Å for each metal. Elements past Kr have def2's scalar-relativistic core potentials, and there is no other relativity, no spin–orbit coupling and no counterpoise correction. The second continuum is C-PCM, with 1.2 times the van der Waals radii (1.32 Å for H, and at least 2.4 Å for metals) and no surface tensions. The values in a vacuum are on the same structures. There most ions with two or more negative charges don't bind their last electrons, which only the basis holds in. CCSD(T) is a composite estimate of its basis limit in a vacuum, with ωB97M-V's solvation energy added: Hartree–Fock in quadruple zeta, MP2's correlation extrapolated from triple and quadruple zeta (both by PySCF), and Psi4's DLPNO-CCSD(T) less its local MP2 in triple zeta, with its normal cut-offs, but for a tight one on pairs and looser ones on triples. The bases are jun-cc-pV(n+d)Z for H, B to F and Al to Cl, cc-pwCVnZ for the d block, and aug-cc-pwCVnZ less its highest diffuse shell for the heavier p block, with core potentials from Cu on. The d block's outer cores and the heavier p block's d shells are correlated, and other cores are frozen. On 14 small reactions of ours, the local approximation was 0.014 eV (0.6% of their mean size) from canonical CCSD(T) on average, and at most 0.04 eV (3%), and bound every complex a little too weakly.", "charges_and_bond_orders": "Charges, Wiberg's bond orders (both in intrinsic atomic orbitals) and frontier levels are ωB97M-V's in SMD. Atoms are numbered by their lines in that point's own structure, and angles are in degrees.", "free_energies": "A free energy adds to each method's energy the zero-point and thermal terms of a rigid rotor and harmonic oscillator, with Grimme's free-rotor entropy for soft modes, at 1 mol/L. Each state is the lowest arrangement that was found for it, with no symmetry number or entropy of conformers, so values are for one bond. Changes of conformer and of hydrogen bonds, the moves of protons away from an intermediate's centre or within the reactants' and products' complexes, and a metal's uptake of water are all taken to be fast.", "barriers_and_rates": "The barrier is the largest rise in free energy along the path, from the separate reactants, their complex, or any intermediate that is reached before that rise's top. B3LYP-D4, with estimated thermal terms, judges which minima off the path are so reached. But where such a minimum seemed deep enough to raise the barrier, and its way in lay within about 30 kJ/mol of that top, ωB97M-V at 25 °C settles it for all methods. Every method's barrier is along the path that is lowest by ωB97M-V, which needn't be its own lowest. Rates are Eyring's, with no tunnelling or recrossing. The continuum is that of pure water at 25 °C at every temperature, which is a rough stand-in for a hot or concentrated bath, and its own entropy is counted in the energy. Bringing molecules together costs a gas's entropy here, so a barrier from the separate reactants probably grows too fast with temperature, by roughly 15 kJ/mol in 100 K, and these rates give no reliable activation energy."}, "known_errors": "These calculations missed their check against measurements, in every method. On 31 measured rates of molecules in water, ωB97M-V's barriers are 13 kJ/mol (17%) off on average, which is over a hundredfold in rate. It orders 49 of 53 clearly different pairs of molecules' rates rightly, but its differences are about as far off as the measured ones are large. Against 19 etch rates of Si, Ge and their compounds, each taken as one site's barrier, it's 27 kJ/mol (30%) off, and orders only 16 of 21 clear pairs rightly, so it doesn't predict selectivities. Its 22 activation energies are 30 kJ/mol (51%) too low on average. No molecule tested an oxidation, fluoride's attack on Si, or any bond of Si or Ge but Si–O, and nothing tested HfO₂, ZrO₂, a low-k film or any III–V compound but AlN. For metals, ωB97M-V's barriers are 15 kJ/mol (29%) too low on average for eight exchanges on dissolved Al and Ga. Against nine etch rates of metals' oxides they are 44 (54%) too low, and order only 8 of 14 clear pairs rightly. In our own tests, three new searches in place of the one, with an earlier and less thorough way of following them up, moved 102 barriers by 4 kJ/mol (6%) on average, 13 of them by over 10, and by at most 26. Converging and vibrating the structures again in a triple-zeta basis on every atom moved 21 smaller cases' barriers by 1.2 kJ/mol (1.4%) on average, and by at most 4. The forces leave out the grid's response. Adding it, on a finer grid, moved 34 structures' free energies by 0.3 kJ/mol on average (0.4% of a typical barrier), and by at most 3.", "separate_reactants": {"about": "The zero of every level is the cluster alone at 1 mol/L, and the etchant together with its waters at 1 mol/L, each in the continuum. That leaves out the coming together of Br⁻ and H₃O⁺ from a dilute bath, whose free energy is +25 kJ/mol by ωB97M-V at 1 mol/L, from three waters round each. Its metal has taken up no more water there, so the other levels include any that it then binds.", "cluster": {"centre": "Zn2", "centre's_charge": 1.45, "centre's_neighbours": [{"atoms": "Zn2–Se5", "group": "SeH, which leaves", "length_ang": 2.398, "bond_order": 0.39, "charge": -0.79}, {"atoms": "Zn2–O1", "group": "OH", "length_ang": 1.905, "bond_order": 0.23, "charge": -1.22, "hydrogen_bonds_accepted": 0, "angle_from_the_leaving_atom": 133}, {"atoms": "Zn2–O3", "group": "OH₂", "length_ang": 2.131, "bond_order": 0.09, "charge": -0.81, "hydrogen_bonds_accepted": 0, "angle_from_the_leaving_atom": 108}, {"atoms": "Zn2–O4", "group": "OH₂", "length_ang": 2.133, "bond_order": 0.09, "charge": -0.81, "hydrogen_bonds_accepted": 0, "angle_from_the_leaving_atom": 113}], "highest_filled_eV": -8.636, "lowest_empty_eV": 0.662, "imaginary_modes_counted_as_real_per_cm": ["38i"]}, "etchant_with_its_waters": {"molecules": "Br⁻ + H₃O⁺ + 2 H₂O", "highest_filled_eV": -9.061}}, "mechanism": "binding first: the metal takes a new group, beside its waters or in place of one, and the bond breaks afterwards", "lowest_path_found": [{"point": "the reactants' complex", "molecules": "SeZnH₇O₃⁺ + Br⁻ + 3 H₂O", "free_energy_at_25_C_kJ_per_mol": {"ωB97M-V": -58.6, "PBE0-D3(BJ)": -59.8, "r²SCAN-D4": -56.0, "LC-ωPBE-D3(BJ)": -54.2, "ωB97M-V in C-PCM": -71.2}, "energy_without_thermal_terms_by_ωB97M-V_kJ_per_mol": -132.2, "centre": "Zn2", "centre's_charge": 1.45, "centre's_neighbours": [{"atoms": "Zn2–Se5", "group": "SeH, which leaves", "length_ang": 2.376, "bond_order": 0.43, "charge": -0.77}, {"atoms": "Zn2–O1", "group": "OH₂", "length_ang": 2.068, "bond_order": 0.12, "charge": -0.83, "hydrogen_bonds_accepted": 0, "angle_from_the_leaving_atom": 123}, {"atoms": "Zn2–O3", "group": "OH₂", "length_ang": 2.069, "bond_order": 0.12, "charge": -0.84, "hydrogen_bonds_accepted": 0, "angle_from_the_leaving_atom": 117}, {"atoms": "Zn2–O4", "group": "OH₂", "length_ang": 2.032, "bond_order": 0.13, "charge": -0.86, "hydrogen_bonds_accepted": 0, "angle_from_the_leaving_atom": 120}]}, {"point": "saddle 1", "what": "Between the two ends of its descents, Zn2–Br6 forms.", "unstable_mode_per_cm": "48i", "that_mode_mostly_changes": ["Zn2–Br6"], "free_energy_at_25_C_kJ_per_mol": {"ωB97M-V": -48.6, "PBE0-D3(BJ)": -44.5, "r²SCAN-D4": -43.1, "LC-ωPBE-D3(BJ)": -39.9, "ωB97M-V in C-PCM": -65.9}, "energy_without_thermal_terms_by_ωB97M-V_kJ_per_mol": -126.4, "centre": "Zn2", "centre's_charge": 1.44, "centre's_neighbours": [{"atoms": "Zn2–Se5", "group": "SeH, which leaves", "length_ang": 2.391, "bond_order": 0.41, "charge": -0.78}, {"atoms": "Zn2–O1", "group": "OH₂", "length_ang": 2.068, "bond_order": 0.12, "charge": -0.83, "hydrogen_bonds_accepted": 0, "angle_from_the_leaving_atom": 128}, {"atoms": "Zn2–O3", "group": "OH₂", "length_ang": 2.138, "bond_order": 0.09, "charge": -0.83, "hydrogen_bonds_accepted": 0, "angle_from_the_leaving_atom": 106}, {"atoms": "Zn2–O4", "group": "OH₂", "length_ang": 2.071, "bond_order": 0.13, "charge": -0.84, "hydrogen_bonds_accepted": 0, "angle_from_the_leaving_atom": 124}, {"atoms": "Zn2–Br6", "group": "Br", "length_ang": 3.114, "bond_order": 0.06, "charge": -0.83, "hydrogen_bonds_accepted": 2, "angle_from_the_leaving_atom": 89}]}, {"point": "intermediate 1", "what": "an intermediate with the bond whole, and a new group other than water on the metal", "molecules": "SeZnH₅O₂Br + 4 H₂O", "free_energy_at_25_C_kJ_per_mol": {"ωB97M-V": -77.8, "PBE0-D3(BJ)": -79.5, "r²SCAN-D4": -74.3, "LC-ωPBE-D3(BJ)": -74.6, "ωB97M-V in C-PCM": -88.9}, "energy_without_thermal_terms_by_ωB97M-V_kJ_per_mol": -152.3, "centre": "Zn2", "centre's_charge": 1.4, "centre's_neighbours": [{"atoms": "Zn2–Se5", "group": "SeH, which leaves", "length_ang": 2.42, "bond_order": 0.35, "charge": -0.76}, {"atoms": "Zn2–O1", "group": "OH₂", "length_ang": 2.082, "bond_order": 0.11, "charge": -0.85, "hydrogen_bonds_accepted": 0, "angle_from_the_leaving_atom": 110}, {"atoms": "Zn2–O3", "group": "OH₂", "length_ang": 2.074, "bond_order": 0.11, "charge": -0.86, "hydrogen_bonds_accepted": 0, "angle_from_the_leaving_atom": 108}, {"atoms": "Zn2–Br6", "group": "Br", "length_ang": 2.431, "bond_order": 0.26, "charge": -0.78, "hydrogen_bonds_accepted": 1, "angle_from_the_leaving_atom": 126}]}, {"point": "saddle 2", "what": "Between the two ends of its descents, Zn2–Se5 breaks.", "unstable_mode_per_cm": "61i", "that_mode_mostly_changes": ["Zn2–Se5"], "free_energy_at_25_C_kJ_per_mol": {"ωB97M-V": -29.5, "PBE0-D3(BJ)": -18.9, "r²SCAN-D4": -21.3, "LC-ωPBE-D3(BJ)": -18.0, "ωB97M-V in C-PCM": -42.6}, "energy_without_thermal_terms_by_ωB97M-V_kJ_per_mol": -97.3, "centre": "Zn2", "centre's_charge": 1.49, "centre's_neighbours": [{"atoms": "Zn2–Se5", "group": "SeH, which leaves", "length_ang": 3.212, "bond_order": 0.07, "charge": -0.84}, {"atoms": "Zn2–O1", "group": "OH₂", "length_ang": 2.148, "bond_order": 0.11, "charge": -0.82, "hydrogen_bonds_accepted": 0, "angle_from_the_leaving_atom": 83}, {"atoms": "Zn2–O3", "group": "OH₂", "length_ang": 2.156, "bond_order": 0.11, "charge": -0.82, "hydrogen_bonds_accepted": 0, "angle_from_the_leaving_atom": 82}, {"atoms": "Zn2–O4", "group": "OH₂", "length_ang": 2.118, "bond_order": 0.12, "charge": -0.83, "hydrogen_bonds_accepted": 0, "angle_from_the_leaving_atom": 86}, {"atoms": "Zn2–Br6", "group": "Br", "length_ang": 2.477, "bond_order": 0.24, "charge": -0.82, "hydrogen_bonds_accepted": 0, "angle_from_the_leaving_atom": 171}, {"atoms": "Zn2–O8", "group": "OH₂", "length_ang": 2.15, "bond_order": 0.11, "charge": -0.81, "hydrogen_bonds_accepted": 0, "angle_from_the_leaving_atom": 71}], "other_imaginary_modes_counted_as_real_per_cm": ["11i"]}, {"point": "the products' complex", "molecules": "ZnH₁₀O₅Br⁺ + SeH⁻ + H₂O", "free_energy_at_25_C_kJ_per_mol": {"ωB97M-V": -39.3, "PBE0-D3(BJ)": -26.0, "r²SCAN-D4": -31.8, "LC-ωPBE-D3(BJ)": -27.1, "ωB97M-V in C-PCM": -49.0}, "energy_without_thermal_terms_by_ωB97M-V_kJ_per_mol": -106.5, "centre": "Zn2", "centre's_charge": 1.51, "centre's_neighbours": [{"atoms": "Zn2–Se5", "group": "SeH, which leaves", "length_ang": 4.319, "bond_order": 0, "charge": -0.84}, {"atoms": "Zn2–O1", "group": "OH₂", "length_ang": 2.178, "bond_order": 0.09, "charge": -0.8, "hydrogen_bonds_accepted": 0}, {"atoms": "Zn2–O3", "group": "OH₂", "length_ang": 2.17, "bond_order": 0.1, "charge": -0.82, "hydrogen_bonds_accepted": 0}, {"atoms": "Zn2–O4", "group": "OH₂", "length_ang": 2.159, "bond_order": 0.1, "charge": -0.82, "hydrogen_bonds_accepted": 0}, {"atoms": "Zn2–Br6", "group": "Br", "length_ang": 2.501, "bond_order": 0.24, "charge": -0.82, "hydrogen_bonds_accepted": 0}, {"atoms": "Zn2–O7", "group": "OH₂", "length_ang": 2.174, "bond_order": 0.1, "charge": -0.82, "hydrogen_bonds_accepted": 0}, {"atoms": "Zn2–O9", "group": "OH₂", "length_ang": 2.173, "bond_order": 0.1, "charge": -0.82, "hydrogen_bonds_accepted": 0}]}], "barrier": {"at_25_C_kJ_per_mol": {"ωB97M-V": 48.3, "PBE0-D3(BJ)": 60.6, "r²SCAN-D4": 52.9, "LC-ωPBE-D3(BJ)": 56.6, "ωB97M-V in C-PCM": 46.3}, "range_over_the_methods_kJ_per_mol": 14.3, "that_range_as_percent_of_ωB97M-V's_barrier": 30, "by_ωB97M-V_it_runs": "from intermediate 1 to saddle 2", "its_parts_by_ωB97M-V_kJ_per_mol": {"energy_in_a_vacuum": 91.8, "the_continuum": -36.7, "zero_point_energy": -4.7, "thermal_enthalpy": 1.0, "minus_T_times_entropy": -3.0}, "the_same_rise_by_the_structures'_B3LYP-D4_kJ_per_mol": 62.6}, "rates": [{"celsius": 25, "barrier_by_ωB97M-V_kJ_per_mol": 48.3, "log10_of_the_rate_per_second_with_1_mol_per_L_of_etchant_with_its_parts_together": {"ωB97M-V": 4.3, "PBE0-D3(BJ)": 2.2, "r²SCAN-D4": 3.5, "LC-ωPBE-D3(BJ)": 2.9, "ωB97M-V in C-PCM": 4.7}}, {"celsius": 80, "barrier_by_ωB97M-V_kJ_per_mol": 47.7, "log10_of_the_rate_per_second_with_1_mol_per_L_of_etchant_with_its_parts_together": {"ωB97M-V": 5.8, "PBE0-D3(BJ)": 4.0, "r²SCAN-D4": 5.1, "LC-ωPBE-D3(BJ)": 4.6, "ωB97M-V in C-PCM": 6.1}}], "another_path": {"mechanism": "direct: no adduct of the new group was found to lie on the path", "points": ["the reactants' complex", {"point": "saddle 3", "what": "Between the two ends of its descents, Zn2–Br6 forms and Zn2–Se5 breaks.", "unstable_mode_per_cm": "74i", "that_mode_mostly_changes": ["Zn2–Se5"], "free_energy_at_25_C_kJ_per_mol": {"ωB97M-V": -26.9, "PBE0-D3(BJ)": -13.5, "r²SCAN-D4": -16.1, "LC-ωPBE-D3(BJ)": -14.8, "ωB97M-V in C-PCM": -38.9}, "energy_without_thermal_terms_by_ωB97M-V_kJ_per_mol": -91.9, "centre": "Zn2", "centre's_charge": 1.49, "centre's_neighbours": [{"atoms": "Zn2–Se5", "group": "SeH, which leaves", "length_ang": 3.147, "bond_order": 0.07, "charge": -0.9}, {"atoms": "Zn2–O1", "group": "OH₂", "length_ang": 2.139, "bond_order": 0.11, "charge": -0.82, "hydrogen_bonds_accepted": 0, "angle_from_the_leaving_atom": 87}, {"atoms": "Zn2–O3", "group": "OH₂", "length_ang": 2.147, "bond_order": 0.11, "charge": -0.83, "hydrogen_bonds_accepted": 0, "angle_from_the_leaving_atom": 73}, {"atoms": "Zn2–O4", "group": "OH₂", "length_ang": 2.125, "bond_order": 0.11, "charge": -0.83, "hydrogen_bonds_accepted": 0, "angle_from_the_leaving_atom": 81}, {"atoms": "Zn2–Br6", "group": "Br", "length_ang": 2.48, "bond_order": 0.24, "charge": -0.83, "hydrogen_bonds_accepted": 0, "angle_from_the_leaving_atom": 172}, {"atoms": "Zn2–O8", "group": "OH₂", "length_ang": 2.146, "bond_order": 0.1, "charge": -0.8, "hydrogen_bonds_accepted": 0, "angle_from_the_leaving_atom": 78}]}, "the products' complex"], "barrier_at_25_C_kJ_per_mol": {"ωB97M-V": 51.0, "PBE0-D3(BJ)": 65.9, "r²SCAN-D4": 58.1, "LC-ωPBE-D3(BJ)": 59.8, "ωB97M-V in C-PCM": 50.0}}, "net_reaction": {"about": "That bond's reaction with the neutral reagent, between separate molecules in the continuum with no explicit water, each at 1 mol/L but for water, which is pure. Against eight measured equilibria, ωB97M-V's net reactions are 28 kJ/mol (109%) too favourable for the four in which HF replaces a borate's OH, and 6 (47%) off on average for the rest.", "smiles": "Br + [OH][Zn](<-[OH2])(<-[OH2])[SeH] >> [OH][Zn](<-[OH2])(<-[OH2])[Br] + [SeH2]", "free_energy_at_25_C_kJ_per_mol": {"ωB97M-V": -57.0, "PBE0-D3(BJ)": -53.9, "r²SCAN-D4": -55.3, "LC-ωPBE-D3(BJ)": -54.2, "CCSD(T)": -55.0, "ωB97M-V in C-PCM": -53.6}, "energy_without_thermal_terms_by_ωB97M-V_kJ_per_mol": -56.6}, "starts_in_the_search": 11008, "series": ["Zn(OH)(H₂O)₂ bound to a chalcogen, in which what changes is the group that leaves", "Zn(OH)(H₂O)₂–SeH with each etchant"], "structures_ang": {"the separate cluster": ["O 2.259 0.227 -0.481", "Zn 0.354 0.201 -0.507", "O -0.163 -1.803 -0.001", "O -0.027 0.871 1.482", "Se -1.268 1.005 -2.080", "H 2.617 0.346 -1.372", "H 0.224 -2.115 0.835", "H -1.119 -1.958 0.085", "H 0.487 1.660 1.720", "H -0.955 1.113 1.643", "H -2.409 0.454 -1.324"], "the reactants' complex": ["O 0.932 2.221 -1.004", "Zn 0.414 0.290 -1.535", "O 1.630 -0.609 -0.123", "O -1.395 0.297 -0.608", "Se 0.585 -0.512 -3.765", "Br 0.034 -2.813 1.720", "O 1.544 1.592 1.538", "O -2.181 -2.270 -0.702", "O -0.846 0.379 2.069", "H 1.662 2.598 -1.520", "H 1.181 -1.337 0.375", "H 1.842 0.068 0.562", "H -1.783 -0.618 -0.690", "H -1.284 0.433 0.368", "H -0.731 0.030 -4.153", "H -1.541 -2.577 -0.020", "H 2.045 2.012 2.253", "H 0.692 1.277 1.925", "H 1.230 2.212 -0.057", "H -1.865 -2.664 -1.531", "H -1.516 0.575 2.743", "H -0.650 -0.583 2.157"], "saddle 1": ["O -0.046 1.893 -0.063", "Zn -1.526 0.536 0.432", "O -1.829 0.175 -1.654", "O -0.511 -1.255 0.659", "Se -3.697 0.981 1.328", "Br -0.297 1.488 3.130", "O 0.352 -1.386 -1.972", "O 1.858 -0.563 1.810", "O 2.072 0.373 -0.773", "H 0.218 2.240 0.813", "H -1.110 -0.419 -1.987", "H -2.664 -0.283 -1.839", "H -0.247 -1.577 -0.233", "H 0.349 -1.136 1.137", "H -4.432 0.597 0.107", "H 1.429 0.106 2.394", "H 0.676 -2.020 -2.629", "H 1.114 -0.812 -1.720", "H 2.396 -1.125 2.388", "H 2.216 0.016 0.135", "H 0.761 1.423 -0.407", "H 2.919 0.750 -1.057"], "intermediate 1": ["O 0.714 -0.568 -1.379", "Zn -0.715 0.944 -1.288", "O -0.803 1.218 0.766", "O -1.100 -2.509 -0.613", "Se -2.855 0.085 -2.020", "Br 0.420 2.917 -2.141", "O 2.157 -0.319 0.893", "O 1.633 2.461 1.045", "O -0.383 -1.269 1.742", "H 1.921 3.146 1.669", "H -0.727 0.332 1.211", "H 0.000 1.717 1.049", "H -1.823 -1.991 -1.032", "H -1.266 -3.437 -0.838", "H -2.384 -0.227 -3.381", "H 0.232 -1.410 -1.210", "H 2.095 0.650 1.030", "H 1.342 -0.478 -0.610", "H 1.626 2.886 0.167", "H 1.397 -0.686 1.390", "H -0.790 -1.620 2.549", "H -0.690 -1.843 1.002"], "saddle 2": ["O 1.415 -0.666 1.633", "Zn 0.763 0.920 0.340", "O 0.062 2.075 -1.340", "O -1.247 0.427 0.788", "Se 0.604 -1.454 -1.817", "Br 1.241 2.828 1.846", "O -2.092 0.452 -1.836", "O 2.684 0.726 -0.607", "O -0.916 -2.084 1.884", "H 2.462 -0.051 -1.172", "H -0.160 2.981 -1.072", "H -0.776 1.684 -1.681", "H -1.303 -0.480 1.169", "H -1.779 0.406 -0.038", "H 0.436 -2.466 -0.760", "H 1.709 -0.316 2.490", "H -1.486 -0.306 -2.022", "H -2.848 0.361 -2.436", "H 2.862 1.453 -1.226", "H 0.670 -1.281 1.837", "H -1.006 -2.845 1.289", "H -1.297 -2.366 2.730"], "the products' complex": ["O -0.224 2.439 -1.260", "Zn 0.674 0.860 -0.059", "O -1.058 -0.290 -0.682", "O -0.523 1.540 1.604", "Se 0.960 -3.254 -1.343", "Br 2.696 2.193 0.564", "O 1.200 -0.932 1.054", "O -2.434 -0.424 1.707", "O 1.540 -0.005 -1.854", "H -3.378 -0.220 1.797", "H -1.656 -0.446 0.086", "H 1.126 -1.705 0.437", "H 0.003 1.654 2.411", "H -1.225 0.883 1.827", "H -0.494 -3.313 -1.586", "H 0.426 3.090 -1.570", "H -0.752 -1.176 -0.952", "H 2.128 -0.922 1.339", "H -2.285 -1.212 2.253", "H -0.644 2.096 -2.066", "H 1.419 -0.991 -1.821", "H 2.500 0.133 -1.886"], "saddle 3": ["O 1.217 -1.180 1.508", "Zn 0.744 -0.103 -0.278", "O 0.248 1.524 -1.588", "O -1.230 0.004 0.504", "Se 1.023 2.530 1.423", "Br 0.584 -1.969 -1.904", "O -2.462 0.916 -1.791", "O 2.844 0.304 -0.452", "O -1.215 -2.410 1.861", "H 3.116 0.513 -1.361", "H 0.333 2.246 -0.924", "H -0.715 1.457 -1.788", "H -1.487 -0.849 0.914", "H -1.861 0.199 -0.224", "H 2.324 3.123 1.054", "H 0.448 -1.752 1.744", "H -3.172 1.578 -1.781", "H -2.703 0.296 -2.498", "H 2.982 1.126 0.054", "H 1.971 -1.779 1.393", "H -1.373 -3.248 1.396", "H -1.616 -2.524 2.737"]}, "run_times": ["search by a learned potential (OrbMol-v2) plus a model of solvation, 7 runs (11 to 22 atoms): 84 to 1,654 s each on 16 vCPUs (AMD EPYC, Intel Xeon).", "convergence of saddles, with the descents to their ends, by B3LYP-D4 in C-PCM water, in PySCF, 4 runs (22 atoms): 437 to 747 s each on 8 vCPUs (AMD EPYC, Intel Xeon).", "relaxation of the lowest candidates by B3LYP-D4 in C-PCM water, in PySCF, 4 runs (22 atoms): 168 to 457 s each on 8 vCPUs (AMD EPYC).", "vibrations by B3LYP-D4 in C-PCM water, in PySCF, 8 runs (22 atoms): 698 to 1,022 s each on 16 vCPUs (AMD EPYC, Intel Xeon).", "def2-TZVPD single points in PySCF, in four functionals in SMD water, and in ωB97M-V also in C-PCM and a vacuum, 13 runs (2 to 22 atoms): 16 to 863 s each on 4 vCPUs (AMD EPYC, Intel Xeon).", "relaxation of the lowest candidates by B3LYP-D4 in C-PCM water, in PySCF, 6 runs (2 to 11 atoms): 12 to 191 s each on 4 vCPUs (AMD EPYC).", "vibrations by B3LYP-D4 in C-PCM water, in PySCF, 5 runs (2 to 11 atoms): 7 to 327 s each on 4 vCPUs (AMD EPYC, Intel Xeon).", "search by a learned potential (OrbMol-v2) plus a model of solvation, 3 runs (2 to 10 atoms): 13 to 236 s each on 4 vCPUs (AMD EPYC, Intel Xeon)."]}